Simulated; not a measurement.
{"formula": "PbVO2(PO4)", "space_group": "P2_1/c", "property": "spin–orbit splittings at the band edges", "method": {"name": "r²SCAN with spin–orbit coupling", "program": "dft", "known_error": "In our tests on 11 semiconductors with no atom heavier than tellurium, r²SCAN's split-off energies were typically 5% under the measured ones (in Carrier and Wei, arXiv:cond-mat/0403409), while its gaps are usually too narrow, and its spin splittings have had only one test against measurement (Sakano et al., arXiv:1205.3005)."}, "notes": ["The bands, and so the gap, were made self-consistent with spin–orbit coupling, with no atom moved.", "The crystal has an inversion, which with time reversal keeps every level twofold, so no band's spins are split.", "Coordinates of k are in the reciprocal axes of the conventional cell.", "The remaining notes are on the crystal's structure and ground state.", "In our tests on thirteen oxides of pentavalent V, the gap in r²SCAN was from 13% narrower than the measured one to 30% wider, and more often wider."], "values": {"r²SCAN_gap_without_the_coupling_eV": 2.59, "r²SCAN_gap_with_the_coupling_eV": 2.57, "valence_top_at": "near k = (0.17, 0, 0.38)", "conduction_bottom_at": "near k = (0.25, 0, −0.25)", "valence_spin_splitting_meV": 0, "valence_spin_splitting_coefficient_α_eV_Å": 0, "conduction_spin_splitting_meV": 0, "conduction_spin_splitting_coefficient_α_eV_Å": 0}, "structure": {"cell": {"a": 5.578, "b": 9.857, "c": 8.477, "beta": 90.94}, "sites": [["Pb", "4e", 0.1277, 0.1862, 0.4272], ["V", "4e", 0.341, 0.5886, 0.4112], ["P", "4e", 0.341, 0.6091, 0.7867], ["O", "4e", 0.0855, 0.6335, 0.3308], ["O", "4e", 0.1247, 0.5748, 0.8874], ["O", "4e", 0.2599, 0.6607, 0.6201], ["O", "4e", 0.3138, 0.0721, 0.9726], ["O", "4e", 0.4823, 0.0267, 0.2722], ["O", "4e", 0.5004, 0.7197, 0.8623]], "relaxed_in": "r²SCAN", "starting_structure": "a measured one from the Crystallography Open Database"}, "ground_state": {"method": "r²SCAN", "program": "dft", "energy_above_hull_meV_per_atom": 0, "magnetic_order": "none"}, "notes_on_the_results": {"notes": ["Without the coupling, neither edge is a threefold level that lies clear of the other bands, so no split-off energy is given."]}, "run_times": {"this_property": ["r²SCAN+SOC single point with band energies (36 atoms, 24 k-points, with a search for the band edges over many further k-points): 33 s on 16 vCPUs (AMD EPYC)."]}}